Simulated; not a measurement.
{"formula": "BaCaZn2Ga2", "space_group": "P-3m1", "property": "relaxed structure and formation energy", "method": {"name": "r²SCAN", "program": "dft", "known_error": "On alloys and other crystals with few anions or none in our tests, it missed measured formation enthalpies by 0.05 eV per atom and volumes by 1.5% on average. Its competing phases and elements may have used one too. Put on one zero, their energies agreed within 0.13 meV per atom in nine of ten, but about one magnetic run in fifty ended in another state."}, "notes": ["A learned potential took the relaxation's first steps, and DFT finished it. No distortion of lower symmetry was looked for, except any that an order of spins or orbitals brings, so the crystal may be unstable against one.", "The hull is built from a list of measured and predicted phases of these elements, in the same method. Most of those were relaxed by a learned potential and then loosely by DFT, which in a few left the potential's cell as it was.", "The states at the Fermi level are averaged over about 0.1 eV.", "The formation energy is relative to bcc Ba, fcc Ca, hcp Zn and α-Ga.", "Our list of phases has no other structure of this formula, so none was compared."], "values": {"formation_energy_eV_per_atom": -0.455, "energy_above_hull_meV_per_atom": 0, "cohesive_energy_eV_per_atom": 2.58, "band_gap_eV": 0.0, "states_at_fermi_level_per_eV_per_atom": 0.37, "unenhanced_sommerfeld_coefficient_mJ_per_K2_per_mol_of_atoms": 0.88, "density_g_per_cm3": 5.11, "volume_Å3_per_atom": 24.22, "magnetic_order": "none", "dimensions_of_bonding": 3, "is_polar": false, "nearest_neighbours_Å": {"Zn–Ga": 2.64, "Ca–Zn": 3.05, "Ba–Ga": 3.59}, "neighbours": {"Ba": "6 Ga at 3.59 Å, 6 Zn at 3.63 Å and 2 Ca at 4.00 Å", "Ca": "6 Zn at 3.05 Å, 6 Ga at 3.08 Å and 2 Ba at 4.00 Å", "Zn": "4 Ga (3 at 2.64 and 1 at 3.09 Å), 3 Ca at 3.05 Å and 3 Ba at 3.63 Å", "Ga": "4 Zn (3 at 2.64 and 1 at 3.09 Å), 3 Ca at 3.08 Å and 3 Ba at 3.59 Å"}, "lowest_mixture_of_other_formulas": [{"formula": "CaZnGa", "space_group": "Imm2", "share_of_atoms": 0.5, "formation_energy_eV_per_atom": -0.49, "structure_is_from": "our own calculations"}, {"formula": "Ba5Ga6", "space_group": "P6_3/mcm", "share_of_atoms": 0.275, "formation_energy_eV_per_atom": -0.515, "structure_is_from": "the Materials Project"}, {"formula": "BaZn5", "space_group": "Cmcm", "share_of_atoms": 0.2, "formation_energy_eV_per_atom": -0.26, "structure_is_from": "the Materials Project"}, {"formula": "BaGa2", "space_group": "P6/mmm", "share_of_atoms": 0.025, "formation_energy_eV_per_atom": -0.577, "structure_is_from": "the Materials Project"}], "energy_above_that_mixture_meV_per_atom": -2}, "structure": {"cell": {"a": 4.579, "c": 8.003}, "sites": [["Ba", "1a", 0, 0, 0], ["Ca", "1b", 0, 0, 0.5], ["Zn", "2d", "1/3", "2/3", 0.3104], ["Ga", "2d", "1/3", "2/3", 0.6963]], "relaxed_in": "r²SCAN", "before_relaxation": {"source": "a calculated one from the Alexandria database", "space_group": "P-3m1", "cell": {"a": 4.648, "c": 7.963}, "sites": [["Ba", "1a", 0, 0, 0], ["Ca", "1b", 0, 0, 0.5], ["Zn", "2d", "1/3", "2/3", 0.3081], ["Ga", "2d", "1/3", "2/3", 0.6979]]}}, "notes_on_the_results": {"notes": ["No lower state came from starting with parallel spins."]}, "run_times": {"relaxation_and_ground_state": ["The learned potential PET-MAD, first guess at the structure, which DFT may not use (6 atoms): 17 s on 4 vCPUs (AMD EPYC).", "r²SCAN single point, 5 runs (6 atoms): from 10 s (288 k-points, light settings) to 19 s (726 k-points) on 4 vCPUs (AMD EPYC), summing to 65 s.", "r²SCAN relaxation (6 atoms, 320 k-points, 4 steps): 18 s on 4 vCPUs (AMD EPYC).", "r²SCAN single point with band energies (6 atoms, 375 k-points, bands at 178 k-points): 24 s on 4 vCPUs (AMD EPYC).", "Together these used 8.3 vCPU-minutes."]}}